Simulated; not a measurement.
{"formula": "KCe2N3", "space_group": "P6_3/mmc", "property": "relaxed structure and formation energy", "method": {"name": "r²SCAN", "program": "dft", "known_error": "On compounds other than oxides and halides in our tests, it missed measured formation enthalpies by 0.06 eV per atom and volumes by 1.6% on average. Its competing phases and elements may have used any of our builds. Put on one zero, their energies agreed within 0.13 meV per atom in nine of ten, but about one magnetic run in fifty ended in another state."}, "notes": ["A learned potential took the relaxation's first steps, and DFT finished it. No distortion of lower symmetry was looked for, except any that an order of spins or orbitals brings, so the crystal may be unstable against one.", "The hull is built from a list of measured and predicted phases of these elements, in the same method. Most of those were relaxed by a learned potential and then loosely by DFT, which in a few left the potential's cell as it was.", "A label such as N1 counts that element's sites, in the structure's order.", "The formation energy is relative to bcc K, fcc Ce and N₂ molecules.", "Our list of phases has no other structure of this formula, so none was compared.", "The gap in r²SCAN is typically 20 to 30% too narrow, by our tests."], "structure": {"cell": {"a": 3.626, "c": 18.522}, "sites": [["K", "2b", 0, 0, 0.25], ["Ce", "4f", "1/3", "2/3", 0.0816], ["N", "2a", 0, 0, 0], ["N", "4f", "1/3", "2/3", 0.6329]], "relaxed_in": "r²SCAN", "before_relaxation": {"source": "a guess, made by putting other elements into another crystal's structure, and relaxing or resizing it with learned potentials", "space_group": "P6_3/mmc", "cell": {"a": 3.619, "c": 18.516}, "sites": [["K", "2b", 0, 0, 0.25], ["Ce", "4f", "1/3", "2/3", 0.0819], ["N", "2a", 0, 0, 0], ["N", "4f", "1/3", "2/3", 0.6332]]}}, "values": {"formation_energy_eV_per_atom": -1.281, "energy_above_hull_meV_per_atom": 0, "cohesive_energy_eV_per_atom": 5.14, "band_gap_eV": 1.39, "gap_is_direct": true, "least_direct_gap_eV": 1.39, "density_g_per_cm3": 5.69, "volume_Å3_per_atom": 17.57, "magnetic_order": "none", "dimensions_of_bonding": 3, "is_polar": false, "nearest_neighbours_Å": {"Ce–N": 2.3, "K–N": 3.01}, "neighbours": {"K": "6 N at 3.01 Å [KN₆ trigonal prism]", "Ce": "6 N (3 at 2.30 and 3 at 2.58 Å) and 9 Ce (6 at 3.63 and 3 at 3.68 Å) [CeN₆ octahedron, uneven bonds, angles 83 to 104°]", "N1": "6 Ce at 2.58 Å", "N2": "3 Ce at 2.30 Å and 3 K at 3.01 Å"}, "shortest_distances_of_other_pairs_Å": {"K–K": 3.63, "K–Ce": 3.76}, "lowest_mixture_of_other_formulas": [{"formula": "Ce3N4", "space_group": "R-3m", "share_of_atoms": 0.778, "formation_energy_eV_per_atom": -1.582, "structure_is_by_analogy": true}, {"formula": "K", "share_of_atoms": 0.139}, {"formula": "KN2", "space_group": "C2/m", "share_of_atoms": 0.083, "formation_energy_eV_per_atom": -0.21, "structure_is_from": "Alexandria"}], "energy_above_that_mixture_meV_per_atom": -33}, "notes_on_the_results": {"notes": ["Through its 6 N, Ce shares edges with 9 Ce, and corners with 3 Ce (Ce–N–Ce 180°). That count leaves out K.", "The relaxed crystal is itself among the listed phases, one built by analogy with a form of KCe₂Se₃.", "No moments survive from a start with parallel spins.", "The band gap is direct, at M."]}, "run_times": {"relaxation_and_ground_state": ["The learned potential PET-MAD, first guess at the structure, which DFT may not use (12 atoms): 12 s on 4 vCPUs (Intel Xeon).", "r²SCAN single point, 2 runs (12 atoms): 22 s (200 k-points) and 30 s (98 k-points, spin-polarised) on 4 vCPUs (Intel Xeon).", "r²SCAN relaxation (12 atoms, 98 k-points, 6 steps): 14 s on 4 vCPUs (AMD EPYC).", "r²SCAN single point with band energies, 2 runs (12 atoms, 98 k-points): 12 s (bands at 15 k-points) and 15 s (bands at 52 k-points) on 4 vCPUs (AMD EPYC).", "Together these used 7.0 vCPU-minutes."]}}